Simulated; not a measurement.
{"formula": "NdPO4", "space_group": "P2_1/c", "property": "band gap", "method": {"name": "HSE06, without phonons or spin–orbit coupling", "program": "our DFT code"}, "notes": ["Real 4f levels can lie within the gap, and absorb light below it.", "Coordinates of k are in the reciprocal axes of the conventional cell.", "The remaining notes are on the crystal's structure and ground state.", "Nd is calculated as trivalent, with its 4f electrons held in the core, so their moment and levels are left out. Its PAW file is pslibrary's, regenerated with an added f projector that was set by agreement with VASP."], "caution": "The crystal's structure or ground state is in some doubt; see the notes after the results.", "structure": {"cell": {"a": 6.413, "b": 6.984, "c": 8.152, "beta": 126.19}, "sites": [["Nd", "4e", 0.183, 0.1575, 0.2822], ["P", "4e", 0.3097, 0.6622, 0.1969], ["O", "4e", 0.1179, 0.6674, 0.6185], ["O", "4e", 0.1913, 0.5051, 0.2506], ["O", "4e", 0.3359, 0.6044, 0.0275], ["O", "4e", 0.4132, 0.2122, 0.1248]], "relaxed_in": "r²SCAN", "starting_structure": "a measured one from the Crystallography Open Database"}, "values": {"band_gap_eV": 7.48, "gap_type": "indirect", "valence_top_at": "zone-boundary point k = (0.5, 0, 0)", "conduction_bottom_at": "Γ", "least_direct_gap_eV": 7.54, "least_direct_gap_at": "Γ"}, "ground_state": {"method": "r²SCAN", "program": "our DFT code", "energy_above_hull_meV_per_atom": 0, "band_gap_eV": 6.34, "magnetic_order_without_4f_moments": "none"}, "notes_on_the_results": {"notes": ["The remaining notes are on the crystal's structure and ground state.", "Only estimates put some other structures of this formula higher, so one may still be lower. They rest partly on a stored DFT result in VASP's r²SCAN+D3, shifted by a fit to the scale of our DFT code's r²SCAN, and partly on a structure that a learned potential relaxed, and DFT didn't."], "on_the_method": {"known_error": "In our tests on 19 crystals other than halides to which it gave over 6 eV, HSE06 missed the measured gap, mostly an edge of absorption, by 0.65 eV on average, and was usually too narrow."}}, "run_times": {"this_property": ["Our DFT code, HSE06 single point with band energies (24 atoms, 3×3×3 k-mesh, bands at 9 k-points): 3.1 min on 16 vCPUs (AMD EPYC)."]}}